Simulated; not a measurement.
{"material": "amorphous P₁₄Se₈₆", "family": "infrared chalcogenide glasses", "design": {"base": "Se", "second": "P", "second_percent": 14, "third": null, "third_percent": 0, "fourth": null, "fourth_percent": 0}, "nominal_atomic_percent": {"P": 14.0, "Se": 86.0}, "method": "One cell of this glass, which learned potentials quenched from the melt and DFT then relaxed. One cell's values scatter about the glass's. The melts were cooled under a load, which was chosen to bring six trial glasses near their measured densities. So fast a quench leaves more disorder than a real glass has, and the composition may really crystallise or unmix. VASP then calculated the cells in r²SCAN+rVV10 at one k-point, without spin. A learned potential proposes how the ions follow a strain or a field, and directions in which it slides are pinned. That can leave one cell's modulus a fifth too high. The moduli are Voigt's averages, an upper bound. Neighbours are counted within 0.4 Å of the sum of their covalent radii but not across four-membered rings, and their means are over the atoms. The mean bond length averages each kind of bond's median. The formation energy is from the elements' crystals and molecules, with no correction. The electrons' responses are plain r²SCAN's. The spectrum is of independent electrons on a finer mesh, with the empty bands raised by HSE06's shift. Tauc's line is fitted where α is 100,000 to 400,000 per cm. The index is at 1550 nm, from that spectrum alone. The index leaves out the defects' absorption, below the Tauc gap or under 0.25 eV in r²SCAN. A nearly gapless cell's index can be a fifth from the others'.", "check_against_measurements": {"summary": "Against measurements on chalcogenide films and glasses, this method's mean error, and its root-mean-square error in a change, were: density 3% low and 4% (32 cases, and 1 with no value); Young's modulus 14% low and 20% (32 cases); index 7% high and 11% (18 cases); dielectric constant κ 4% high and 24% (8 cases, and 2 with no value); Tauc gap 22% low and 29% (27 cases). Over amorphous materials of all sorts, they were 1% high and 2% for 50 bond lengths, and 1% high and 13% for 53 coordination numbers. Between like materials the Tauc gap did no better than predicting no change. There were too few cases to judge dielectric constant κ. No formation energy or thermal conductivity was compared.", "properties": {"density": {"bar": "met", "least_change_taken_as_resolved": "10%"}, "Young's modulus": {"bar": "missed, with an error in a change of 20%, against a bar of 13% and 44% for predicting no change", "least_change_taken_as_resolved": "22%"}, "refractive index": {"bar": "missed, with an error in a change of 11%, against a bar of 3.5% and 22% for predicting no change", "least_change_taken_as_resolved": "13%"}, "mean bond length": {"bar": "missed, with an error in a change of 2.7% among films, against a bar of 2% and 22% for predicting no change", "least_change_taken_as_resolved": "4%"}, "mean coordination number": {"bar": "missed, with an error in a change of 13% (15% among films), against a bar of 10% and 69% for predicting no change", "least_change_taken_as_resolved": "17%"}}, "failed": {"Tauc gap, between like materials": "an error in a change of 29%, against a bar of 9% and 24% for predicting no change"}}, "atoms_in_the_cell": {"P": 14, "Se": 86}, "density_g_per_cm3": 4.068, "youngs_modulus_gpa": 14.76, "mean_coordination": 2.12, "mean_bond_length_angstrom": 2.322, "formation_energy_ev_per_atom": 0.07, "refractive_index": 2.721, "tauc_gap_ev": 1.639, "bulk_modulus_gpa": 11.77, "shear_modulus_gpa": 5.717, "hse06_gap_between_levels_at_gamma_ev": 0.278, "failures": ["It gave no response to a field. Its gap in r²SCAN is under 0.25 eV, which is too narrow for a finite field."], "structure_from_the_learned_potential": {"cubic_cell_side_angstrom": 14.472, "positions_angstrom": {"P": [[11.433, 0.372, 11.221], [13.796, 9.563, 8.75], [7.343, 10.428, 4.637], [12.738, 5.256, 3.781], [2.263, 9.892, 2.959], [0.122, 0.556, 9.602], [2.268, 11.326, 13.764], [8.641, 0.068, 9.061], [6.622, 8.39, 13.307], [11.515, 2.601, 0.387], [8.086, 9.037, 1.512], [1.03, 13.72, 0.786], [3.864, 9.395, 11.323], [6.625, 1.181, 0.619]], "Se": [[2.037, 4.506, 12.108], [3.898, 5.713, 11.178], [0.13, 10.766, 2.27], [5.322, 4.195, 10.128], [12.375, 4.304, 9.994], [11.546, 9.559, 8.358], [8.509, 7.039, 13.178], [3.01, 1.767, 3.824], [4.323, 11.433, 5.155], [11.544, 8.031, 1.833], [0.444, 4.834, 4.33], [5.091, 7.65, 0.043], [5.162, 6.989, 4.946], [11.751, 3.421, 4.246], [8.969, 4.926, 8.349], [10.454, 1.41, 9.443], [13.762, 11.873, 4.128], [6.257, 9.373, 2.925], [8.453, 5.901, 4.999], [6.115, 8.898, 11.144], [8.619, 3.833, 6.343], [2.237, 10.052, 5.194], [11.077, 11.562, 12.246], [8.707, 8.726, 7.114], [11.029, 13.894, 6.542], [5.303, 0.587, 11.98], [0.619, 2.76, 1.423], [8.296, 5.848, 11.199], [9.694, 10.433, 2.248], [12.229, 5.109, 12.207], [9.906, 13.59, 3.068], [3.97, 11.486, 12.269], [2.029, 14.006, 10.255], [13.446, 1.479, 11.373], [5.223, 3.487, 6.373], [1.805, 5.614, 14.148], [12.831, 8.662, 3.68], [3.66, 9.846, 9.113], [3.169, 12.773, 0.792], [1.019, 1.254, 14.157], [7.091, 12.548, 4.613], [9.454, 9.621, 4.729], [11.285, 0.376, 14.329], [7.096, 3.85, 11.614], [0.8, 14.311, 6.323], [0.489, 7.197, 11.237], [0.426, 12.63, 13.332], [9.465, 12.773, 7.825], [12.688, 5.907, 1.595], [7.569, 10.28, 14.142], [13.79, 1.558, 5.491], [7.267, 13.747, 0.079], [0.004, 9.489, 10.936], [11.216, 5.714, 8.51], [0.028, 11.312, 7.831], [3.764, 1.266, 10.428], [7.904, 3.065, 0.247], [11.96, 6.928, 5.065], [9.428, 10.49, 10.992], [10.57, 3.622, 13.033], [3.167, 2.312, 6.095], [0.946, 13.62, 4.127], [7.398, 1.358, 7.89], [12.222, 12.772, 10.614], [2.109, 7.662, 2.578], [4.81, 5.67, 6.985], [3.922, 12.762, 7.055], [11.951, 14.003, 1.96], [14.301, 7.483, 7.887], [6.41, 1.671, 2.832], [7.627, 5.203, 3.022], [5.055, 11.796, 8.828], [1.69, 6.92, 9.214], [10.559, 8.57, 10.259], [1.424, 6.881, 4.744], [9.851, 0.598, 4.867], [7.824, 13.601, 10.805], [13.627, 3.026, 7.418], [2.544, 4.121, 1.31], [6.576, 9.528, 6.569], [4.724, 1.839, 14.1], [5.171, 5.442, 3.301], [1.009, 2.465, 8.678], [1.66, 9.354, 14.203], [4.753, 0.187, 3.545], [9.709, 2.942, 1.788]]}}, "structure_relaxed_by_dft": {"cubic_cell_side_angstrom": 14.341, "positions_angstrom": {"P": [[11.256, 0.316, 11.16], [13.725, 9.466, 8.638], [7.118, 10.541, 4.609], [12.681, 5.105, 3.91], [2.133, 9.739, 2.891], [0.087, 0.598, 9.553], [2.27, 11.175, 13.619], [8.492, 0.02, 8.978], [6.667, 8.311, 13.122], [11.53, 2.617, 0.572], [7.795, 8.956, 1.577], [1.045, 13.688, 0.67], [3.927, 9.146, 11.24], [6.593, 1.173, 0.682]], "Se": [[2.262, 4.352, 11.891], [4.128, 5.575, 10.973], [0.031, 10.715, 2.228], [5.522, 4.076, 9.861], [12.183, 4.155, 9.958], [11.505, 9.366, 8.103], [8.399, 6.781, 13.252], [2.893, 1.868, 3.685], [3.932, 11.34, 5.126], [11.494, 7.731, 1.818], [0.511, 4.591, 4.345], [4.971, 7.911, 14.281], [5.025, 7.118, 4.691], [11.541, 3.355, 4.419], [8.889, 5.32, 8.241], [10.253, 1.395, 9.399], [13.539, 11.706, 4.174], [5.987, 9.84, 2.763], [8.423, 5.967, 4.919], [6.202, 8.783, 10.946], [8.397, 3.998, 6.422], [2.082, 9.743, 5.157], [11.021, 11.36, 12.1], [8.03, 8.622, 7.518], [11.004, 13.738, 6.544], [5.284, 0.581, 11.961], [0.655, 2.79, 1.175], [8.418, 5.614, 11.248], [9.472, 10.308, 2.334], [12.305, 5.081, 12.139], [9.839, 13.479, 3.111], [3.963, 11.271, 12.119], [2.035, 13.936, 10.157], [13.227, 1.488, 11.313], [5.107, 3.646, 6.236], [1.893, 5.627, 13.8], [12.726, 8.578, 3.626], [3.639, 9.604, 9.016], [3.157, 12.617, 0.757], [1.252, 1.268, 13.828], [7.029, 12.609, 4.938], [9.19, 9.554, 4.569], [11.241, 0.432, 14.281], [7.204, 3.586, 11.415], [0.815, 14.24, 6.313], [0.501, 7.003, 11.055], [0.441, 12.449, 13.176], [9.399, 12.602, 7.785], [12.791, 5.767, 1.694], [7.768, 10.135, 13.973], [13.594, 1.567, 5.438], [7.132, 13.572, 0.132], [14.303, 9.285, 10.849], [11.26, 5.675, 8.405], [0.081, 11.29, 7.879], [3.82, 1.247, 10.294], [7.922, 3.004, 0.27], [11.978, 6.865, 5.125], [9.382, 10.34, 10.791], [10.598, 3.735, 13.119], [3.053, 2.468, 5.956], [0.861, 13.461, 4.142], [7.231, 1.315, 7.83], [12.151, 12.65, 10.489], [1.985, 7.527, 2.416], [4.745, 5.841, 6.8], [3.624, 12.618, 7.07], [11.89, 13.795, 1.992], [0.015, 7.455, 7.685], [6.372, 1.648, 2.897], [7.642, 5.192, 2.959], [4.957, 11.61, 8.695], [1.811, 6.849, 9.078], [10.467, 8.392, 9.99], [1.503, 6.668, 4.621], [9.789, 0.602, 4.934], [7.674, 13.32, 10.675], [13.395, 3.024, 7.364], [2.531, 4.213, 1.226], [6.213, 9.415, 6.458], [4.726, 1.91, 14.036], [5.193, 5.495, 3.121], [0.959, 2.483, 8.614], [1.593, 9.212, 14.073], [4.599, 0.246, 3.516], [9.683, 2.962, 1.901]]}}, "run_times": ["melt and quench on a learned NEP in LAMMPS, and an anneal on PET-MAD-S 1.6, 6 runs (100 atoms): 734 to 847 s each on 4 vCPUs (AMD EPYC, Intel Xeon).", "r²SCAN+rVV10 relaxation in VASP, 6 runs (100 atoms): 863 to 2,503 s each on 16 vCPUs (AMD EPYC, Intel Xeon).", "r²SCAN response to a field in VASP, 3 runs (100 atoms): 1,433 to 3,371 s each on 16 vCPUs (AMD EPYC, Intel Xeon).", "r²SCAN+rVV10 force constants in VASP, 3 runs (100 atoms): 424 to 480 s each on 16 vCPUs (AMD EPYC, Intel Xeon).", "r²SCAN+rVV10 elastic constants in VASP, 5 runs (100 atoms): 728 to 1,172 s each on 16 vCPUs (AMD EPYC).", "HSE06 levels in VASP, 4 runs (100 atoms): 138 to 292 s each on 16 vCPUs (AMD EPYC, Intel Xeon).", "r²SCAN optical spectrum in VASP, 4 runs (100 atoms): 401 to 782 s each on 16 vCPUs (AMD EPYC, Intel Xeon).", "r²SCAN response to a field in VASP, with no result: 135 s on 16 vCPUs (AMD EPYC).", "r²SCAN+rVV10 elastic constants in VASP, with no result: 246 s on 16 vCPUs (AMD EPYC)."]}